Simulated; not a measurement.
{"formula": "Sr(OH)Cl·4H2O", "space_group": "P-1", "property": "Seebeck coefficient against doping and temperature", "of": {"carriers": "holes"}, "method": {"name": "Boltzmann equation at a constant relaxation time, on HSE06's bands with spin–orbit coupling", "program": "The DFT code and BoltzTraP2 26.3.1", "known_error": "In our only tests with gaps over 1 eV in r²SCAN, on three oxides and TiCoSb, whose gaps reach 2.2 eV, it fell short of all 14 measured coefficients, typically by a third. Our tests had bands that were fitted to HSE06's levels at fewer k-points."}, "notes": ["Each mass is that of one parabolic band with as many holes and the same conductivity or Seebeck coefficient.", "While one sign of carrier conducts, the coefficient depends on how the relaxation time changes with energy, and not on its length. The second set of values has scattering in proportion to the density of states, which in doped crystals missed measurements by more, nearly always falling short, and sometimes had the wrong sign.", "Doping only moves the Fermi level in the static crystal's bands, which is crude at 10²¹ per cm³. Phonon drag and polarons are left out, and whether the crystal can be so doped or so heated isn't calculated.", "The remaining notes are on the crystal's structure and ground state.", "The gap in r²SCAN+rVV10 is typically 20 to 30% too narrow, by our tests."], "caution": "Some of these results are doubtful; see the notes after them.", "structure": {"cell": {"a": 5.94, "b": 7.181, "c": 7.618, "alpha": 89.89, "beta": 72.02, "gamma": 88.76}, "sites": [["Sr", "2i", 0.1729, 0.4488, 0.2158], ["O", "2i", 0.1449, 0.6656, 0.9354], ["O", "2i", 0.1786, 0.669, 0.4989], ["O", "2i", 0.1943, 0.3123, 0.6844], ["O", "2i", 0.4611, 0.3272, 0.903], ["O", "2i", 0.4789, 0.2997, 0.351], ["H", "2i", 0.1123, 0.7931, 0.9797], ["H", "2i", 0.1179, 0.1914, 0.7033], ["H", "2i", 0.153, 0.7935, 0.4576], ["H", "2i", 0.2947, 0.674, 0.8275], ["H", "2i", 0.3053, 0.3112, 0.5523], ["H", "2i", 0.3152, 0.682, 0.5501], ["H", "2i", 0.365, 0.3193, 0.8169], ["H", "2i", 0.4626, 0.7952, 0.1031], ["H", "2i", 0.4549, 0.1701, 0.3283], ["Cl", "2i", 0.1633, 0.0084, 0.2125]], "relaxed_in": "r²SCAN+rVV10", "starting_structure": "a calculated one from the Materials Project"}, "values": {"net_doping_per_cm3": [1e+18, 1e+19, 1e+20, 1e+21], "seebeck_coefficient_microvolt_per_K": {"300 K": [760, 562, 363, 160], "600 K": [793, 595, 396, 194], "900 K": [823, 624, 426, 226]}, "seebeck_coefficient_with_scattering_by_density_of_states_microvolt_per_K": {"300 K": [770, 572, 374, 178], "600 K": [802, 603, 404, 202], "900 K": [821, 622, 424, 222]}, "seebeck_coefficient_by_axis_microvolt_per_K": {"best conducting": {"300 K": [756, 558, 359, 155], "600 K": [786, 587, 388, 185], "900 K": [811, 613, 414, 213]}, "second": {"300 K": [799, 600, 402, 201], "600 K": [836, 638, 439, 238], "900 K": [867, 668, 470, 271]}, "third": {"300 K": [760, 561, 362, 158], "600 K": [811, 612, 414, 216], "900 K": [867, 668, 470, 276]}}, "conductivity_over_relaxation_time_1e18_per_ohm_m_s": {"300 K": [0.0027, 0.027, 0.27, 2.4], "600 K": [0.0018, 0.018, 0.18, 1.6], "900 K": [0.0013, 0.013, 0.12, 1.2]}, "conductivity_over_relaxation_time_by_axis_1e18_per_ohm_m_s": {"best conducting": {"300 K": [0.0071, 0.071, 0.7, 6.3], "600 K": [0.0045, 0.045, 0.44, 4.0], "900 K": [0.003, 0.03, 0.3, 2.7]}, "second": {"300 K": [0.00077, 0.0077, 0.077, 0.76], "600 K": [0.00071, 0.0071, 0.07, 0.69], "900 K": [0.00061, 0.0061, 0.061, 0.59]}, "third": {"300 K": [0.00031, 0.0031, 0.031, 0.28], "600 K": [0.00022, 0.0022, 0.021, 0.2], "900 K": [0.00017, 0.0017, 0.017, 0.17]}}, "fermi_level_below_the_valence_band_top_eV": {"300 K": [-0.18, -0.12, -0.06, 0.0], "600 K": [-0.41, -0.29, -0.17, -0.04], "900 K": [-0.65, -0.47, -0.29, -0.1]}, "conductivity_mass_in_electron_masses": {"300 K": [10, 10, 10, 12], "600 K": [16, 16, 16, 17], "900 K": [22, 22, 23, 24]}, "seebeck_mass_in_electron_masses": {"300 K": [7.9, 7.9, 7.8, 6.7], "600 K": [5.1, 5.1, 5.0, 4.5], "900 K": [4.3, 4.3, 4.2, 4.0]}, "highest_power_factor_over_relaxation_time_1e10_W_per_m_K2_s": {"300 K": 6.6, "600 K": 6.1, "900 K": 5.9}, "doping_at_that_power_factor_per_cm3": {"300 K": 7e+20, "600 K": 1e+21, "900 K": 1e+21}, "seebeck_coefficient_at_that_power_factor_microvolt_per_K": {"300 K": 195, "600 K": 197, "900 K": 226}, "gap_of_these_bands_eV": 6.34}, "ground_state": {"method": "r²SCAN+rVV10", "program": "dft", "energy_above_hull_meV_per_atom": 0, "magnetic_order": "none"}, "notes_on_the_results": {"notes": ["The holes are so heavy that they may hop rather than move in bands, which the calculation assumes.", "HSE06's levels were calculated at every k-point. A rough fit to them, from r²SCAN's bands, served only to choose the first of those k-points.", "The bands have a gap of 6.34 eV, against a gap of 5.40 eV in r²SCAN with spin–orbit coupling.", "Within 0.3 eV of their top, the valence bands have maxima at Γ (one valley), at the zone-boundary point k = (0.5, 0, 0.5) (one valley, 0.10 eV lower), at Γ (one valley, 0.20 eV lower) and at the zone-boundary point k = (0.5, 0.5, 0) (one valley, 0.29 eV lower). Here k is in the reciprocal axes of the conventional cell. Valleys with a barrier of under 15 meV between them count as one. Where two bands cross, the interpolation can make the crossing look like a valley.", "The sums count the calculated bands' states within 1.2 eV of the band edges, with BoltzTraP2's limit on the Fermi function's argument (fd._FD_XMAX) set to 60. For the second set, our script finds the mean squared velocity at each energy in bins of 0.005 meV, on up to eight randomly shifted k-meshes.", "BoltzTraP2 interpolated the bands from 225 k-points that symmetry leaves distinct, and misses further points near the edges by about 1 meV. As a check, the sums were repeated with those further points in the interpolation, with other random shifts. That changes the given tables of Seebeck coefficients and conductivities by 1% or less, with a coefficient's size taken as at least 86 μV/K and at most 500.", "The values without an axis are for grains of all orientations side by side. In so low a symmetry the axes are the conductivity's principal ones, which are found anew at each doping and temperature. It can conduct under 5% as well along the third as it does at best, so the coefficient there is of little use.", "The highest power factor is sought among the dopings of 10¹⁷ to 10²¹ per cm³ that give the coefficient the carriers' own sign, and leave the Fermi level within 0.5 eV of the gap. At 900 K it is still rising at one of those limits."]}, "run_times": {"this_property": ["r²SCAN single point, 2 runs (32 atoms): 5 s (36 k-points) and 13 s (144 k-points) on 16 vCPUs (AMD EPYC).", "r²SCAN single point with band energies, 2 runs (32 atoms, 36 k-points): 14 s (bands at 45 k-points) and 16 s (bands at 140 k-points) on 16 vCPUs (AMD EPYC).", "r²SCAN+SOC single point with band energies, 5 runs (32 atoms, 36 k-points): from 18 s (bands at 7 k-points) to 46 s (bands at 107 k-points) on 16 vCPUs (AMD EPYC), summing to 2.8 min.", "Gaussian-process model of a hybrid's correction to the bands, 4 runs: 2 s each on 4 vCPUs (AMD EPYC), summing to 8 s.", "HSE06+SOC single point with band energies, 3 runs (32 atoms, 12 k-points, light settings): from 66 s to 1.9 min (both of those: bands at 14 k-points) on 16 vCPUs (AMD EPYC), summing to 4.8 min.", "HSE06+SOC single point with band energies, 2 runs (32 atoms, 12 k-points, bands at 140 k-points, light settings): 30 to 35 min each on 16 vCPUs (Intel Xeon).", "BoltzTraP2, band interpolation and Boltzmann transport, 2 runs (32 atoms, 11 bands): 25 s (257 irreducible k-points) and 26 s (225 irreducible k-points) on 4 vCPUs (AMD EPYC).", "BoltzTraP2, band interpolation and search for valleys (32 atoms, 11 bands, 225 irreducible k-points): 5 s on 4 vCPUs (AMD EPYC).", "Together these used 20 vCPU-hours."]}}